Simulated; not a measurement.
{"series": "A free film of monoclinic (P2₁/c) HfO2 with (011) faces, 8 layers of cations thick, at its crystal's own lattice, with n × (O replaced by 2 F) on each face of the cell", "what_changes": "the number n", "about": "These values are gathered from the members' own records, and the series may have further members that aren't given here. A pair of members is compared in the methods that have both. The methods disagree on it if two put it in opposite orders, each by more than any stated margin, and it's otherwise too close to tell if one is within that margin. Signs are counted likewise. A percentage is null where the mean size is within the margin. Agreement between methods doesn't show that they're right.", "quantities": [{"quantity": "the mean surface energy of its two faces, against free HF and H2O at 0 K, in J/m²", "methods_and_checks": ["Single points, in VASP unless another code is named, on r²SCAN+rVV10 structures that the learned potential PET-MAD searched, at 0 K with static nuclei. One-shot HSE06 is HSE06's energy and levels on r²SCAN+rVV10's orbitals, without self-consistency. It hasn't been checked against measurements. A search with twice the effort, from another seed, found a lower form, by over 0.02 J/m², in 3 of 34 films with an ending or moved ions that keep their phase. The largest gain was 0.09 J/m², or 8% of their mean surface energy. The records give the forms so found, but a film with no such start may have missed as much."], "members": [{"member": "n = 1", "r²SCAN+rVV10": 0.493, "r²SCAN": 0.275, "PBEsol": 0.28, "LDA": 0.395, "one-shot HSE06": 0.202}, {"member": "n = 2", "r²SCAN+rVV10": -0.311, "r²SCAN": -0.507, "PBEsol": -0.398, "LDA": -0.376, "one-shot HSE06": -0.482}, {"member": "n = 3", "note": "It lies on another cut of the crystal than the one that breaks the fewest bonds, on which it ended higher or left its phase. Its cut leaves part of a rumpled layer on each face, so each of its layers here joins parts of two. Like films may lie on either cut, and a difference between them can be mainly due to that. The bare film that its change counts from lies on another cut of the crystal, so that change includes rearranging the film from one cut to the other. Its cut leaves two unlike faces.", "r²SCAN+rVV10": -1.037, "r²SCAN": -1.202, "PBEsol": -0.988, "LDA": -1.088, "one-shot HSE06": -1.061}], "agreement": {"margin": 0.02, "all methods": {"on_each_member's_sign": {"agree": 3, "disagree": 0}, "on_each_pair's_order": {"agree": 3, "disagree": 0}}, "r²SCAN against r²SCAN+rVV10": {"on_each_member's_sign": {"agree": 3, "disagree": 0}, "on_each_pair's_order": {"agree": 3, "disagree": 0}, "mean_difference": -0.193, "mean_absolute_difference_as_percent_of_the_mean_size": 31.5, "mean_absolute_difference_in_changes_between_members_as_percent_of_their_mean_size": 3.5}, "PBEsol against r²SCAN+rVV10": {"on_each_member's_sign": {"agree": 3, "disagree": 0}, "on_each_pair's_order": {"agree": 3, "disagree": 0}, "mean_difference": -0.0837, "mean_absolute_difference_as_percent_of_the_mean_size": 19.0, "mean_absolute_difference_in_changes_between_members_as_percent_of_their_mean_size": 17.1}, "LDA against r²SCAN+rVV10": {"on_each_member's_sign": {"agree": 3, "disagree": 0}, "on_each_pair's_order": {"agree": 3, "disagree": 0}, "mean_difference": -0.0713, "mean_absolute_difference_as_percent_of_the_mean_size": 11.6, "mean_absolute_difference_in_changes_between_members_as_percent_of_their_mean_size": 3.1}, "one-shot HSE06 against r²SCAN+rVV10": {"on_each_member's_sign": {"agree": 3, "disagree": 0}, "on_each_pair's_order": {"agree": 3, "disagree": 0}, "mean_difference": -0.162, "mean_absolute_difference_as_percent_of_the_mean_size": 26.4, "mean_absolute_difference_in_changes_between_members_as_percent_of_their_mean_size": 17.5}}}, {"quantity": "the film's energy over the compound's usual crystal, against free HF and H2O at 0 K, in meV per cation", "methods_and_checks": ["Single points, in VASP unless another code is named, on r²SCAN+rVV10 structures that the learned potential PET-MAD searched, at 0 K with static nuclei. One-shot HSE06 is HSE06's energy and levels on r²SCAN+rVV10's orbitals, without self-consistency. It hasn't been checked against measurements. A search with twice the effort, from another seed, found a lower form, by over 0.02 J/m², in 3 of 34 films with an ending or moved ions that keep their phase. The largest gain was 0.09 J/m², or 8% of their mean surface energy. The records give the forms so found, but a film with no such start may have missed as much."], "members": [{"member": "n = 1", "r²SCAN+rVV10": 143.4, "r²SCAN": 79.9, "PBEsol": 81.6, "LDA": 114.8, "one-shot HSE06": 58.6}, {"member": "n = 2", "r²SCAN+rVV10": -90.5, "r²SCAN": -147.3, "PBEsol": -115.7, "LDA": -109.4, "one-shot HSE06": -140.2}, {"member": "n = 3", "note": "It lies on another cut of the crystal than the one that breaks the fewest bonds, on which it ended higher or left its phase. Its cut leaves part of a rumpled layer on each face, so each of its layers here joins parts of two. Like films may lie on either cut, and a difference between them can be mainly due to that. The bare film that its change counts from lies on another cut of the crystal, so that change includes rearranging the film from one cut to the other. Its cut leaves two unlike faces.", "r²SCAN+rVV10": -301.5, "r²SCAN": -349.4, "PBEsol": -287.3, "LDA": -316.4, "one-shot HSE06": -308.5}], "agreement": {"margin": 3.0, "all methods": {"on_each_member's_sign": {"agree": 3, "disagree": 0}, "on_each_pair's_order": {"agree": 3, "disagree": 0}}, "r²SCAN against r²SCAN+rVV10": {"on_each_member's_sign": {"agree": 3, "disagree": 0}, "on_each_pair's_order": {"agree": 3, "disagree": 0}, "mean_difference": -56.1, "mean_absolute_difference_as_percent_of_the_mean_size": 31.4, "mean_absolute_difference_in_changes_between_members_as_percent_of_their_mean_size": 3.5}, "PBEsol against r²SCAN+rVV10": {"on_each_member's_sign": {"agree": 3, "disagree": 0}, "on_each_pair's_order": {"agree": 3, "disagree": 0}, "mean_difference": -24.3, "mean_absolute_difference_as_percent_of_the_mean_size": 18.9, "mean_absolute_difference_in_changes_between_members_as_percent_of_their_mean_size": 17.1}, "LDA against r²SCAN+rVV10": {"on_each_member's_sign": {"agree": 3, "disagree": 0}, "on_each_pair's_order": {"agree": 3, "disagree": 0}, "mean_difference": -20.8, "mean_absolute_difference_as_percent_of_the_mean_size": 11.7, "mean_absolute_difference_in_changes_between_members_as_percent_of_their_mean_size": 3.1}, "one-shot HSE06 against r²SCAN+rVV10": {"on_each_member's_sign": {"agree": 3, "disagree": 0}, "on_each_pair's_order": {"agree": 3, "disagree": 0}, "mean_difference": -47.2, "mean_absolute_difference_as_percent_of_the_mean_size": 26.4, "mean_absolute_difference_in_changes_between_members_as_percent_of_their_mean_size": 17.5}}}, {"quantity": "the film's gap, in eV", "methods_and_checks": ["Single points, in VASP unless another code is named, on r²SCAN+rVV10 structures that the learned potential PET-MAD searched, at 0 K with static nuclei. One-shot HSE06 is HSE06's energy and levels on r²SCAN+rVV10's orbitals, without self-consistency. The crystals' ionisation energies in HSE06, one-shot or self-consistent, against 9 from photoemission on oxides and GaN: 7% off on average (our mark is 10%), and 3 are too large in size; the changes between them are 71% off (mark 50%), and 24 of 27 go the right way. This missed our marks. A search with twice the effort, from another seed, found a lower form, by over 0.02 J/m², in 3 of 34 films with an ending or moved ions that keep their phase. The largest gain was 0.09 J/m², or 8% of their mean surface energy. The records give the forms so found, but a film with no such start may have missed as much. One-shot gaps are wider than self-consistent ones by 10% in TiO2, 32% in CeO2, and within 5% of them in our other compounds that had both."], "members": [{"member": "n = 1", "r²SCAN+rVV10": 4.64, "one-shot HSE06": 5.86}, {"member": "n = 2", "r²SCAN+rVV10": 4.7, "one-shot HSE06": 5.9}, {"member": "n = 3", "note": "It lies on another cut of the crystal than the one that breaks the fewest bonds, on which it ended higher or left its phase. Its cut leaves part of a rumpled layer on each face, so each of its layers here joins parts of two. Like films may lie on either cut, and a difference between them can be mainly due to that. The bare film that its change counts from lies on another cut of the crystal, so that change includes rearranging the film from one cut to the other. Its cut leaves two unlike faces.", "r²SCAN+rVV10": 4.75, "one-shot HSE06": 5.97}], "agreement": {"margin": 0.05, "one-shot HSE06 against r²SCAN+rVV10": {"on_each_member's_sign": {"agree": 3, "disagree": 0}, "on_each_pair's_order": {"agree": 1, "disagree": 0, "too_close_to_tell": 2}, "mean_difference": 1.21, "mean_absolute_difference_as_percent_of_the_mean_size": 25.8, "mean_absolute_difference_in_changes_between_members_as_percent_of_their_mean_size": 18.2}}}, {"quantity": "the crystal's ionisation energy through the film's faces, as their mean, in eV", "methods_and_checks": ["Single points, in VASP unless another code is named, on r²SCAN+rVV10 structures that the learned potential PET-MAD searched, at 0 K with static nuclei. One-shot HSE06 is HSE06's energy and levels on r²SCAN+rVV10's orbitals, without self-consistency. The crystals' ionisation energies in HSE06, one-shot or self-consistent, against 9 from photoemission on oxides and GaN: 7% off on average (our mark is 10%), and 3 are too large in size; the changes between them are 71% off (mark 50%), and 24 of 27 go the right way. This missed our marks. A search with twice the effort, from another seed, found a lower form, by over 0.02 J/m², in 3 of 34 films with an ending or moved ions that keep their phase. The largest gain was 0.09 J/m², or 8% of their mean surface energy. The records give the forms so found, but a film with no such start may have missed as much. One-shot gaps are wider than self-consistent ones by 10% in TiO2, 32% in CeO2, and within 5% of them in our other compounds that had both."], "members": [{"member": "n = 1", "r²SCAN+rVV10": 8.31, "one-shot HSE06": 9.04}, {"member": "n = 2", "r²SCAN+rVV10": 9.76, "one-shot HSE06": 10.49}, {"member": "n = 3", "note": "It lies on another cut of the crystal than the one that breaks the fewest bonds, on which it ended higher or left its phase. Its cut leaves part of a rumpled layer on each face, so each of its layers here joins parts of two. Like films may lie on either cut, and a difference between them can be mainly due to that. The bare film that its change counts from lies on another cut of the crystal, so that change includes rearranging the film from one cut to the other. Its cut leaves two unlike faces.", "r²SCAN+rVV10": 9.08, "one-shot HSE06": 9.82}], "agreement": {"margin": 0.05, "one-shot HSE06 against r²SCAN+rVV10": {"on_each_member's_sign": {"agree": 3, "disagree": 0}, "on_each_pair's_order": {"agree": 3, "disagree": 0}, "mean_difference": 0.733, "mean_absolute_difference_as_percent_of_the_mean_size": 8.1, "mean_absolute_difference_in_changes_between_members_as_percent_of_their_mean_size": 0.7}}}, {"quantity": "the energy of the change from the bare film, against free HF and H2O at 0 K, in eV for each (O replaced by 2 F)", "methods_and_checks": ["Single points, in VASP unless another code is named, on r²SCAN+rVV10 structures that the learned potential PET-MAD searched, at 0 K with static nuclei. One-shot HSE06 is HSE06's energy and levels on r²SCAN+rVV10's orbitals, without self-consistency. It hasn't been checked against measurements. A search with twice the effort, from another seed, found a lower form, by over 0.02 J/m², in 3 of 34 films with an ending or moved ions that keep their phase. The largest gain was 0.09 J/m², or 8% of their mean surface energy. The records give the forms so found, but a film with no such start may have missed as much."], "members": [{"member": "n = 1", "r²SCAN+rVV10": -3.468, "r²SCAN": -3.436, "PBEsol": -3.149, "LDA": -3.345, "one-shot HSE06": -3.287}, {"member": "n = 2", "r²SCAN+rVV10": -2.67, "r²SCAN": -2.627, "PBEsol": -2.364, "LDA": -2.569, "one-shot HSE06": -2.439}, {"member": "n = 3", "note": "It lies on another cut of the crystal than the one that breaks the fewest bonds, on which it ended higher or left its phase. Its cut leaves part of a rumpled layer on each face, so each of its layers here joins parts of two. Like films may lie on either cut, and a difference between them can be mainly due to that. The bare film that its change counts from lies on another cut of the crystal, so that change includes rearranging the film from one cut to the other. Its cut leaves two unlike faces.", "r²SCAN+rVV10": -2.342, "r²SCAN": -2.29, "PBEsol": -2.034, "LDA": -2.265, "one-shot HSE06": -2.075}], "agreement": {"margin": 0.03, "all methods": {"on_each_member's_sign": {"agree": 3, "disagree": 0}, "on_each_pair's_order": {"agree": 3, "disagree": 0}}, "r²SCAN against r²SCAN+rVV10": {"on_each_member's_sign": {"agree": 3, "disagree": 0}, "on_each_pair's_order": {"agree": 3, "disagree": 0}, "mean_difference": 0.0423, "mean_absolute_difference_as_percent_of_the_mean_size": 1.5, "mean_absolute_difference_in_changes_between_members_as_percent_of_their_mean_size": 1.8}, "PBEsol against r²SCAN+rVV10": {"on_each_member's_sign": {"agree": 3, "disagree": 0}, "on_each_pair's_order": {"agree": 3, "disagree": 0}, "mean_difference": 0.311, "mean_absolute_difference_as_percent_of_the_mean_size": 11.0, "mean_absolute_difference_in_changes_between_members_as_percent_of_their_mean_size": 1.2}, "LDA against r²SCAN+rVV10": {"on_each_member's_sign": {"agree": 3, "disagree": 0}, "on_each_pair's_order": {"agree": 3, "disagree": 0}, "mean_difference": 0.1, "mean_absolute_difference_as_percent_of_the_mean_size": 3.5, "mean_absolute_difference_in_changes_between_members_as_percent_of_their_mean_size": 4.1}, "one-shot HSE06 against r²SCAN+rVV10": {"on_each_member's_sign": {"agree": 3, "disagree": 0}, "on_each_pair's_order": {"agree": 3, "disagree": 0}, "mean_difference": 0.226, "mean_absolute_difference_as_percent_of_the_mean_size": 8.0, "mean_absolute_difference_in_changes_between_members_as_percent_of_their_mean_size": 7.6}}}, {"quantity": "the mean surface stress, in N/m", "methods_and_checks": ["Single points, in VASP unless another code is named, on r²SCAN+rVV10 structures that the learned potential PET-MAD searched, at 0 K with static nuclei. One-shot HSE06 is HSE06's energy and levels on r²SCAN+rVV10's orbitals, without self-consistency. It hasn't been checked against measurements. A search with twice the effort, from another seed, found a lower form, by over 0.02 J/m², in 3 of 34 films with an ending or moved ions that keep their phase. The largest gain was 0.09 J/m², or 8% of their mean surface energy. The records give the forms so found, but a film with no such start may have missed as much."], "members": [{"member": "n = 1", "r²SCAN+rVV10": 0.26}, {"member": "n = 2", "r²SCAN+rVV10": -0.37}, {"member": "n = 3", "note": "It lies on another cut of the crystal than the one that breaks the fewest bonds, on which it ended higher or left its phase. Its cut leaves part of a rumpled layer on each face, so each of its layers here joins parts of two. Like films may lie on either cut, and a difference between them can be mainly due to that. The bare film that its change counts from lies on another cut of the crystal, so that change includes rearranging the film from one cut to the other. Its cut leaves two unlike faces.", "r²SCAN+rVV10": 1.01}]}]}